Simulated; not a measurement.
{"formula": "Ti3Ag", "space_group": "P4/nmm", "property": "electric field gradients and quadrupole couplings", "method": {"name": "r²SCAN", "program": "dft", "known_error": "In our tests on 74 crystals, 83 quadrupole couplings of various elements lay typically 10% from the measured ones, and within 25% four times in five, though small ones can be far off."}, "notes": ["The gradients are for atoms at rest. Vzz is the tensor's principal value of largest size. A coupling is the size of eQVzz/h, for the isotope's tabulated quadrupole moment Q (Stone, IAEA, INDC(NDS)-0833, 2021). A site's number counts its element's sites in the structure's order."], "caution": "Some of these results are doubtful; see the notes after them.", "structure": {"origin_choice": 2, "cell": {"a": 2.894, "c": 16.466}, "sites": [["Ti", "2c", 0.25, 0.25, 0.063], ["Ti", "2c", 0.25, 0.25, 0.3096], ["Ti", "2c", 0.25, 0.25, 0.8103], ["Ag", "2c", 0.25, 0.25, 0.5633]], "relaxed_in": "r²SCAN", "starting_structure": "a calculated one from the Alexandria database"}, "values": {"sites": {"Ti1": {"Vzz_1e21_V_per_m2": 0.17, "asymmetry": 0.0, "Vzz_axis": "along c", "isotope": "49Ti", "quadrupole_coupling_size_MHz": 1.04, "highest_NQR_line_MHz": 0.224}, "Ti2": {"Vzz_1e21_V_per_m2": 0.68, "asymmetry": 0.0, "Vzz_axis": "along c", "isotope": "49Ti", "quadrupole_coupling_size_MHz": 4.06, "highest_NQR_line_MHz": 0.871}, "Ti3": {"Vzz_1e21_V_per_m2": -1.09, "asymmetry": 0.0, "Vzz_axis": "along c", "isotope": "49Ti", "quadrupole_coupling_size_MHz": 6.5, "highest_NQR_line_MHz": 1.39}, "Ag": {"Vzz_1e21_V_per_m2": -1.25, "asymmetry": 0.0}}}, "ground_state": {"method": "r²SCAN", "program": "dft", "energy_above_hull_meV_per_atom": 59, "magnetic_order": "none"}, "notes_on_the_results": {"notes": ["At Ag, a coarser mesh of k-points may change the gradient by up to a quarter, or by 0.04 × 10²¹ V/m² where it is small.", "The remaining notes are on the crystal's structure and ground state.", "Learned potentials relaxed some other structures of this formula and put them higher, and DFT didn't calculate them, so one may still be lower."]}, "run_times": {"this_property": ["r²SCAN single point with electric field gradients (8 atoms, 2,904 k-points): 15 s on 16 vCPUs (AMD EPYC).", "r²SCAN single point with electric field gradients (8 atoms, 1,452 k-points): 30 s on 4 vCPUs (AMD EPYC).", "Together these used 6.0 vCPU-minutes."]}}